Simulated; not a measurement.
{"formula": "CaP", "space_group": "P-62m", "property": "Raman spectrum", "method": {"name": "harmonic modes at Γ, from force constants, Born charges and Raman tensors by perturbation theory in r²SCAN, with Placzek's formula for a powder's areas at 532 nm and 300 K, off resonance", "program": "The DFT code, with our own scripts for the modes, their symmetries and their areas", "known_error": "In our tests on 40 insulators, half of 110 measured Raman lines were met within 1.4%, and nine in ten within 7%; the line of largest area was the one that is measured strongest in 8 of 10 crystals (whose spectra we took from memory), and no efficiency was set against a measured one."}, "notes": ["Strongest means of largest area. Widths aren't calculated, and a narrow line may stand taller.", "Only a few kinds of bond are examined in naming a mode's motion, so it may also stretch others.", "Polar modes are given at their transverse frequencies, with only the Raman area that is scattered within about 15 cm⁻¹ of those. Their longitudinal and oblique waves scatter at other frequencies, and are left out of the lines, the total and the shares.", "Stability away from Γ wasn't calculated."], "caution": "Some of these results are doubtful; see the notes after them.", "structure": {"cell": {"a": 7.638, "c": 5.724}, "sites": [["Ca", "3f", 0.3083, 0, 0], ["Ca", "3g", 0.6428, 0, 0.5], ["P", "2e", 0, 0, 0.3042], ["P", "4h", "1/3", "2/3", 0.2007]], "relaxed_in": "r²SCAN", "starting_structure": "a calculated one from the Materials Project"}, "values": {"lines_allowed_by_symmetry": 15, "strongest_line_cm-1": 385, "strongest_line_percent_of_area": 67, "strongest_line_efficiency_1e-9_per_cm_per_sr": 3800, "total_efficiency_1e-9_per_cm_per_sr": 5700, "lines": [{"frequency_cm-1": 161, "symmetry": "E″", "area_percent_of_strongest": 6, "kinetic_energy_and_motion": "Ca 78%, P 22%"}, {"frequency_cm-1": 164, "symmetry": "A1′", "area_percent_of_strongest": 9, "kinetic_energy_and_motion": "Ca 98%"}, {"frequency_cm-1": 164, "symmetry": "E″", "area_percent_of_strongest": "<1", "kinetic_energy_and_motion": "Ca 85%"}, {"frequency_cm-1": 166, "symmetry": "E′", "area_percent_of_strongest": "<1", "kinetic_energy_and_motion": "Ca 73%, P 27%"}, {"frequency_cm-1": 169, "symmetry": "E′", "area_percent_of_strongest": "<1", "kinetic_energy_and_motion": "Ca 77%, P 23%"}, {"frequency_cm-1": 186, "symmetry": "E″", "area_percent_of_strongest": "<1", "kinetic_energy_and_motion": "P 90%; turns P₂ groups"}, {"frequency_cm-1": 187, "symmetry": "E′", "area_percent_of_strongest": "<1", "kinetic_energy_and_motion": "Ca 88%"}, {"frequency_cm-1": 220, "symmetry": "E″", "area_percent_of_strongest": 22, "kinetic_energy_and_motion": "P 92%; turns P₂ groups"}, {"frequency_cm-1": 233, "symmetry": "E″", "area_percent_of_strongest": 3, "kinetic_energy_and_motion": "P 82%, Ca 18%; turns P₂ groups"}, {"frequency_cm-1": 244, "symmetry": "A1′", "area_percent_of_strongest": 1, "kinetic_energy_and_motion": "Ca 99%"}, {"frequency_cm-1": 244, "symmetry": "E′", "area_percent_of_strongest": "<1", "kinetic_energy_and_motion": "P 78%, Ca 22%; shifts P₂ groups"}, {"frequency_cm-1": 260, "symmetry": "E′", "area_percent_of_strongest": "<1", "kinetic_energy_and_motion": "P 60%, Ca 40%; shifts P₂ groups"}, {"frequency_cm-1": 269, "symmetry": "E′", "area_percent_of_strongest": "<1", "kinetic_energy_and_motion": "P 57%, Ca 43%; shifts P₂ groups"}, {"frequency_cm-1": 385, "symmetry": "A1′", "area_percent_of_strongest": 100, "kinetic_energy_and_motion": "P 99%; stretches P–P"}, {"frequency_cm-1": 437, "symmetry": "A1′", "area_percent_of_strongest": 7, "kinetic_energy_and_motion": "P 98%; stretches P–P"}], "optical_modes_by_where_symmetry_allows_them": {"Raman": "4A1′ + 5E″", "infrared": "3A2″", "Raman and infrared": "6E′", "neither Raman nor infrared": "A1″ + 3A2′"}, "mean_electronic_permittivity": 7.27}, "ground_state": {"method": "r²SCAN", "program": "dft", "energy_above_hull_meV_per_atom": 0, "magnetic_order": "none"}, "notes_on_the_results": {"notes": ["In the vibration at 385 cm⁻¹, with the largest move of an atom taken as 0.1 Å, the first-order changes of length include 0.00 to +0.20 Å for P–P (2.24 to 2.30 Å long, and changing most at 2.30) and −0.06 to +0.04 Å for Ca–P (2.89 to 3.00 Å long, and changing most at 3.00).", "With a least direct gap of only 1.36 eV in r²SCAN, the Raman strengths are rough, and in our test a gap of 1.2 eV gave ZnO the wrong strongest line. They grow fast as a gap narrows, so any error in the gap shows in them, and a laser of 2.33 eV that is near the real gap, or above it, gives other strengths, by resonance.", "The remaining notes are on the crystal's structure and ground state.", "At its size, the gap in r²SCAN is typically 20 to 40% too narrow, by our tests, and can be under half the real one."]}, "run_times": {"this_property": ["r²SCAN DFPT Γ-point phonons, permittivity and Born charges with their ground state (12 atoms, 96 k-points, 288-point k-mesh for the density and further k-points of its own for the field's response): 81 s on 16 vCPUs (AMD EPYC).", "r²SCAN DFPT Raman tensors and χ⁽²⁾ with their ground state (12 atoms, 36 k-points, 640-point k-mesh for the density and further k-points of its own for the field's response): 5.9 min on 16 vCPUs (AMD EPYC).", "Together these used 1.9 vCPU-hours."]}}